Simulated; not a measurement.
{"formula": "BiMn2Se4", "space_group": "Cmcm", "property": "Bader charges", "method": {"name": "r²SCAN, with Bader's analysis of the density", "program": "our DFT code", "known_error": "In our tests on over 100 crystals, our DFT code's and VASP's mean charges of an element differed by 0.01 e in the median, and by about 0.3 e at most, in perchlorates, where our DFT code's match a calculation with all the electrons."}, "notes": ["Sites are numbered by element in the order of the structure's list, and are given only where an element's atoms differ by 0.05 e or more.", "A Bader charge is not an oxidation state: in a salt it's usually smaller, and in an alloy it also counts how the atoms share the space.", "Our own script averages the atoms' charges, and gives any maximum of the density on a bond between two like atoms of a non-metal or metalloid to those atoms.", "Electrons between the atoms, as in an electride, count as an atom's unless the density has a maximum there.", "The values leave out spin–orbit coupling.", "The remaining notes are on the crystal's structure and ground state.", "Without a U, r²SCAN can turn an insulating sulfide or selenide with moments into a metal, as r²SCAN did GaV₄S₈ in our tests, though most such metals had no gap in HSE06 either.", "r²SCAN can give a metal moments that are too large, or that the real one lacks, and can choose the wrong order."], "structure": {"cell": {"a": 3.905, "b": 12.708, "c": 12.758}, "sites": [["Bi", "4c", 0, 0.1035, 0.25], ["Mn", "8f", 0, 0.366, 0.0618], ["Se", "4a", 0, 0, 0], ["Se", "4c", 0, 0.4404, 0.25], ["Se", "8f", 0, 0.271, 0.6126]], "relaxed_in": "r²SCAN", "starting_structure": "a calculated one from the Alexandria database"}, "values": {"mean_charges_e": {"Bi": 1.17, "Mn": 1.2, "Se": -0.89}, "charges_of_unlike_sites_e": {"Se1": -0.99, "Se2": -0.82, "Se3": -0.88}, "mean_basin_volumes_Å3": {"Bi": 22.9, "Mn": 12.0, "Se": 27.8}}, "ground_state": {"method": "r²SCAN", "program": "our DFT code", "energy_above_hull_meV_per_atom": 52, "magnetic_order": "ferromagnetic"}, "run_times": {"this_property": ["Our DFT code, r²SCAN single point with Bader charges (14 atoms, 320 k-points, spin-polarised): 1.7 min on 16 vCPUs (Intel Xeon)."]}}